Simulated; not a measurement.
{"material": "amorphous SiO₂/largely crystalline HfO₂ with an oxide layer of 50% Bi and 50% Ge", "family": "dipole layers between amorphous silica and largely crystalline hafnia", "design": {"dopant": "Ge", "codopant": "Bi", "share": 50}, "added_cations_1e14_per_cm2": {"Bi": 3.63, "Ge": 3.63}, "method": "Learned potentials made this structure. NEP89 quenched the two films, and PET-MAD relaxed them, and then, with every mass set to 25 u, melted the middle of the stack at 5000 K, held it at 3200 K for 4.5 ps, cooled it to 1400 K in 9 ps and then to 100 K, and relaxed it. r²SCAN at 500 eV (PAW, Γ point, dipole correction) then relaxed it for up to 12 steps, towards 0.12 eV/Å. Atoms tagged 0 stayed where the potentials put them, and those tagged 2 moved as one body. The undoped stacks' and crystalline oxides' values were calculated beforehand in the DFT code, with the same PAW files. A threshold shift is the vacuum step of a blank, which is the same stack with a layer of HfO₂, less this stack's.", "check_against_measurements": "This method missed its check: for six elements, differences between mean shifts were 0.32 V off, where 0.25 was allowed and predicting no change gives 0.44. That supports a large change's direction, and not its size. The other quantities are unchecked. No measured shift was compared for Bi. No measured shift was compared for Ge.", "limits": "There is no silicon channel, gate metal or fixed charge, and the layer was put at the interface by hand. The potentials have no explicit long-range electrostatics. PET-MAD's energies favour large dipoles more than r²SCAN's do, so it probably exaggerates differences between layers. The slab's free faces can set its gap. The melt's height is fixed by an assumed volume for each oxide, which the added thickness mostly repeats.", "note": "This is one small glass. Its step scatters from glass to glass by 0.6 to 1.2 V, depending on the layer, so only the mean of many is a prediction. A state's shares are as the DFT code divides it among the atoms, and another division would give other shares.", "zero_of_the_shifts": "The blank only adds HfO₂ to HfO₂, which should shift nothing, yet its vacuum step lies 0.26 ± 0.05 V from that of the stack with no layer, for an unknown cause. So the zero of these shifts is unsure by about that much, and those from the blank were mostly more negative than the measured ones.", "threshold_shift_of_all_cells_V": {"mean": -0.493, "standard_error": 0.067, "cells": 128, "mean_from_the_stack_with_no_layer": -0.228}, "r2SCAN": {"vacuum_step_hafnia_less_silica_eV": -0.797, "slab_gap_eV": 3.688, "highest_filled_state_shares": {"O": 0.95, "Si": 0.0, "Hf": 0.05, "Bi": 0.0, "Ge": 0.0}, "lowest_empty_state_shares": {"O": 0.46, "Si": 0.01, "Hf": 0.02, "Bi": 0.48, "Ge": 0.04}, "threshold_shift_V": -0.795, "largest_force_left_eV_per_angstrom": 0.071, "dopants": {"Bi": {"effective_coordination_number": 3.11, "oxygen_bond_angstrom": 2.144, "share_of_its_oxygens_on_Si": 0.25, "share_of_its_oxygens_on_Hf": 0.33}, "Ge": {"effective_coordination_number": 4.18, "oxygen_bond_angstrom": 1.777, "share_of_its_oxygens_on_Si": 0.12, "share_of_its_oxygens_on_Hf": 0.5}}, "Si_O_Si_bridges": 45, "oxygens_on_one_Si": 6, "O_O_bonds": 0}, "structure_from_the_learned_potentials": {"cell_angstrom": [10.5, 10.5, 30.0], "elements": "O O O Si O O Si O O Si Si Si O O Si Si O Si O Si O Si Si Si O O Si O Si O O O Si Si O O Si O O Si O O Si O O O O O O O O O O Si O Si Si O O Si O O O O O O O O Si O O O O O O O Hf Hf Hf Hf Hf Hf O Hf O Hf O O O O Hf O Hf O O O Hf O O Hf O O O O O O Hf Hf O O O O Hf Hf O O O O O O O O O O Hf O O O O O Hf Hf Hf Hf O Hf O Hf O O O O O Hf Bi Ge Ge Bi O O O O Bi O Ge O O O O O O O O Bi O Ge", "tags": "1001000010000011101111011111001000101000010000101111001100011000011101012112222121111112122211222211221111112121212121112122212122112222121212211111111111111111111111", "positions_angstrom": [[0.786, 1.455, 15.313], [1.394, 6.51, 7.728], [8.62, 4.161, 5.471], [0.513, 6.76, 11.496], [8.257, 10.079, 9.011], [5.277, 7.773, 5.943], [3.845, 8.242, 6.511], [9.301, 0.424, 6.909], [5.482, 8.855, 9.904], [4.896, 7.31, 9.221], [1.675, 0.043, 9.097], [8.517, 4.153, 8.599], [9.757, 8.275, 7.642], [2.667, 0.768, 8.06], [7.03, 9.467, 10.268], [7.924, 1.861, 10.834], [5.96, 1.624, 14.61], [6.628, 7.547, 6.797], [4.204, 6.092, 9.953], [10.126, 0.326, 15.557], [4.002, 2.263, 10.218], [0.879, 9.297, 13.39], [4.367, 3.67, 6.514], [6.566, 7.176, 12.335], [9.557, 1.417, 11.044], [9.974, 5.52, 11.9], [8.49, 4.849, 11.543], [0.308, 8.053, 12.481], [2.022, 5.938, 6.346], [6.277, 7.185, 8.364], [7.37, 8.178, 11.263], [3.202, 4.806, 6.379], [3.911, 0.792, 7.049], [8.727, 9.536, 7.56], [6.635, 2.431, 9.811], [3.847, 7.892, 8.115], [0.633, 1.158, 11.448], [3.892, 2.138, 6.091], [4.679, 3.568, 8.103], [0.535, 7.675, 8.449], [0.061, 2.708, 6.64], [8.1, 3.252, 11.786], [7.195, 4.681, 6.141], [7.486, 8.92, 6.729], [1.434, 8.998, 8.693], [0.747, 5.16, 5.629], [8.696, 0.844, 14.977], [3.81, 9.864, 6.268], [0.172, 7.128, 9.948], [7.17, 0.379, 11.136], [6.626, 7.939, 13.742], [3.822, 2.017, 12.903], [7.202, 4.192, 7.679], [10.064, 4.243, 6.291], [7.311, 5.74, 12.204], [3.683, 5.925, 11.499], [5.148, 2.332, 9.032], [7.341, 6.294, 6.08], [0.371, 0.977, 8.895], [3.224, 2.737, 11.569], [1.757, 0.162, 10.688], [2.702, 7.331, 5.756], [9.688, 4.899, 7.742], [8.979, 2.593, 8.716], [5.714, 4.137, 5.663], [2.138, 6.419, 11.644], [1.586, 2.524, 11.515], [8.354, 4.976, 9.937], [9.943, 1.676, 7.764], [3.634, 4.334, 11.845], [5.21, 1.019, 8.045], [3.097, 3.208, 15.603], [9.97, 0.842, 24.529], [1.172, 9.943, 19.219], [10.21, 1.882, 20.24], [1.221, 3.236, 22.513], [2.973, 4.653, 22.994], [1.221, 1.99, 24.101], [8.226, 7.235, 24.104], [9.895, 5.628, 19.146], [6.473, 4.654, 22.994], [8.252, 2.94, 20.374], [3.505, 0.506, 15.815], [8.214, 8.178, 20.448], [1.307, 4.535, 18.943], [3.043, 0.322, 19.014], [6.416, 7.049, 20.672], [8.232, 8.484, 22.522], [8.225, 6.823, 18.934], [1.222, 5.763, 22.714], [9.974, 9.899, 23.007], [1.224, 8.485, 22.521], [1.278, 3.122, 20.426], [10.018, 7.082, 20.697], [9.977, 8.531, 24.483], [2.972, 8.533, 24.477], [8.222, 1.988, 24.099], [2.97, 3.285, 24.469], [4.718, 9.434, 18.663], [6.54, 5.618, 19.162], [9.971, 3.284, 24.474], [4.721, 0.515, 22.71], [9.858, 9.608, 20.876], [8.131, 9.506, 18.945], [6.362, 9.628, 20.808], [2.915, 7.115, 20.299], [4.766, 8.271, 20.437], [3.075, 5.546, 19.044], [4.724, 5.767, 22.706], [6.772, 5.729, 17.012], [6.47, 3.284, 24.465], [6.668, 0.484, 16.977], [2.97, 9.901, 23.003], [6.515, 0.432, 19.024], [2.977, 6.09, 24.522], [6.475, 4.348, 20.846], [8.224, 0.511, 22.715], [9.967, 4.357, 20.848], [2.02, 1.672, 17.86], [2.846, 1.838, 20.442], [2.972, 0.845, 24.525], [9.772, 5.294, 17.084], [1.22, 0.513, 22.716], [4.719, 3.241, 22.51], [6.472, 9.902, 23.002], [4.753, 1.501, 18.871], [6.474, 6.091, 24.521], [4.903, 6.982, 18.653], [8.228, 3.235, 22.513], [8.225, 5.764, 22.71], [9.771, 0.23, 19.047], [4.744, 2.931, 20.374], [4.72, 1.99, 24.095], [4.725, 7.237, 24.1], [9.973, 6.089, 24.526], [9.974, 4.65, 22.998], [6.498, 1.846, 20.613], [1.224, 7.236, 24.105], [3.033, 4.382, 20.868], [6.475, 8.533, 24.474], [3.108, 9.616, 20.832], [4.723, 8.489, 22.518], [6.47, 0.844, 24.523], [1.158, 8.32, 20.401], [4.321, 9.903, 14.322], [2.306, 1.745, 16.148], [8.238, 4.864, 16.356], [4.74, 3.314, 14.32], [8.208, 1.572, 18.846], [7.693, 3.225, 16.109], [8.175, 4.313, 18.933], [0.542, 0.274, 12.798], [1.225, 7.507, 16.608], [4.738, 4.394, 18.918], [7.293, 1.545, 15.779], [4.904, 6.765, 12.233], [10.041, 10.426, 17.096], [2.428, 9.04, 13.77], [2.626, 8.971, 17.326], [3.037, 6.453, 17.106], [0.762, 7.192, 18.598], [0.01, 9.393, 14.791], [5.028, 8.286, 15.896], [7.305, 7.597, 15.712], [8.215, 5.866, 14.896], [4.143, 8.046, 17.388]]}, "structure_after_r2SCAN": {"cell_angstrom": [10.5, 10.5, 30.0], "elements": "O O O Si O O Si O O Si Si Si O O Si Si O Si O Si O Si Si Si O O Si O Si O O O Si Si O O Si O O Si O O Si O O O O O O O O O O Si O Si Si O O Si O O O O O O O O Si O O O O O O O Hf Hf Hf Hf Hf Hf O Hf O Hf O O O O Hf O Hf O O O Hf O O Hf O O O O O O Hf Hf O O O O Hf Hf O O O O O O O O O O Hf O O O O O Hf Hf Hf Hf O Hf O Hf O O O O O Hf Bi Ge Ge Bi O O O O Bi O Ge O O O O O O O O Bi O Ge", "tags": "1001000010000011101111011111001000101000010000101111001100011000011101012112222121111112122211222211221111112121212121112122212122112222121212211111111111111111111111", "positions_angstrom": [[0.506, 1.106, 15.496], [1.394, 6.51, 7.728], [8.62, 4.161, 5.471], [0.5, 6.692, 11.446], [8.257, 10.079, 9.011], [5.277, 7.773, 5.943], [3.845, 8.242, 6.511], [9.301, 0.424, 6.909], [5.479, 8.843, 9.908], [4.896, 7.31, 9.221], [1.675, 0.043, 9.097], [8.517, 4.153, 8.599], [9.757, 8.275, 7.642], [2.667, 0.768, 8.06], [7.018, 9.458, 10.3], [7.926, 1.842, 10.828], [5.68, 1.134, 14.67], [6.628, 7.547, 6.797], [4.219, 6.086, 9.955], [9.911, -0.095, 15.626], [3.998, 2.254, 10.213], [0.808, 9.178, 13.349], [4.367, 3.67, 6.514], [6.539, 7.137, 12.389], [9.558, 1.382, 11.052], [9.977, 5.453, 11.875], [8.476, 4.823, 11.535], [0.237, 7.994, 12.376], [2.022, 5.938, 6.346], [6.277, 7.185, 8.364], [7.317, 8.2, 11.352], [3.202, 4.806, 6.379], [3.911, 0.792, 7.049], [8.727, 9.536, 7.56], [6.638, 2.419, 9.796], [3.847, 7.892, 8.115], [0.628, 1.114, 11.48], [3.892, 2.138, 6.091], [4.679, 3.568, 8.103], [0.535, 7.675, 8.449], [0.061, 2.708, 6.64], [8.1, 3.229, 11.77], [7.195, 4.681, 6.141], [7.486, 8.92, 6.729], [1.434, 8.998, 8.693], [0.747, 5.16, 5.629], [8.465, 0.425, 15.089], [3.81, 9.864, 6.268], [0.151, 7.066, 9.906], [7.16, 0.376, 11.131], [6.603, 7.788, 13.855], [3.767, 1.942, 12.888], [7.202, 4.192, 7.679], [10.064, 4.243, 6.291], [7.311, 5.728, 12.189], [3.678, 5.886, 11.494], [5.148, 2.332, 9.032], [7.341, 6.294, 6.08], [0.371, 0.977, 8.895], [3.215, 2.711, 11.576], [1.744, 0.135, 10.688], [2.702, 7.331, 5.756], [9.688, 4.899, 7.742], [8.979, 2.593, 8.716], [5.714, 4.137, 5.663], [2.122, 6.367, 11.6], [1.57, 2.487, 11.524], [8.331, 4.972, 9.931], [9.943, 1.676, 7.764], [3.628, 4.303, 11.841], [5.21, 1.019, 8.045], [2.876, 2.765, 15.711], [9.653, 0.216, 24.561], [0.868, 9.376, 19.287], [9.904, 1.281, 20.251], [0.904, 2.609, 22.545], [2.656, 4.026, 23.026], [0.903, 1.363, 24.132], [7.909, 6.608, 24.136], [9.57, 5.039, 19.169], [6.155, 4.027, 23.025], [7.952, 2.336, 20.398], [3.242, 0.045, 15.973], [7.893, 7.575, 20.484], [0.979, 3.98, 18.966], [2.742, -0.278, 19.038], [6.089, 6.436, 20.726], [7.915, 7.857, 22.553], [7.894, 6.228, 18.986], [0.905, 5.136, 22.745], [9.656, 9.272, 23.039], [0.907, 7.858, 22.552], [0.974, 2.519, 20.441], [9.701, 6.467, 20.744], [9.659, 7.904, 24.515], [2.655, 7.906, 24.509], [7.905, 1.361, 24.131], [2.653, 2.659, 24.501], [4.445, 8.823, 18.692], [6.214, 5.016, 19.215], [9.654, 2.657, 24.506], [4.404, -0.112, 22.742], [9.53, 9.001, 20.896], [7.831, 8.904, 18.962], [6.056, 9.016, 20.833], [2.57, 6.518, 20.309], [4.45, 7.663, 20.48], [2.765, 4.943, 19.07], [4.406, 5.14, 22.738], [6.408, 5.189, 17.097], [6.152, 2.657, 24.496], [6.366, -0.138, 16.974], [2.653, 9.274, 23.035], [6.214, -0.174, 19.059], [2.66, 5.463, 24.554], [6.155, 3.723, 20.878], [7.907, -0.116, 22.746], [9.657, 3.745, 20.872], [1.738, 1.176, 17.979], [2.544, 1.236, 20.498], [2.654, 0.218, 24.557], [9.4, 4.766, 17.092], [0.902, -0.114, 22.748], [4.402, 2.614, 22.542], [6.154, 9.275, 23.034], [4.452, 0.89, 18.912], [6.156, 5.464, 24.553], [4.561, 6.365, 18.709], [7.91, 2.609, 22.544], [7.907, 5.137, 22.742], [9.468, -0.368, 19.073], [4.433, 2.316, 20.411], [4.403, 1.364, 24.126], [4.408, 6.61, 24.132], [9.655, 5.462, 24.558], [9.656, 4.024, 23.03], [6.204, 1.23, 20.631], [0.906, 6.609, 24.137], [2.712, 3.785, 20.884], [6.157, 7.906, 24.506], [2.816, 9.014, 20.857], [4.406, 7.862, 22.55], [6.152, 0.217, 24.555], [0.826, 7.725, 20.438], [4.212, 9.508, 14.502], [2.069, 1.319, 16.271], [7.85, 4.354, 16.4], [4.6, 2.952, 14.534], [7.906, 0.974, 18.846], [7.233, 2.724, 16.19], [7.865, 3.72, 18.971], [0.532, 0.194, 12.813], [0.879, 7.108, 16.667], [4.416, 3.778, 18.947], [7.004, 1.011, 15.858], [4.879, 6.742, 12.248], [9.817, 9.799, 17.108], [2.341, 8.854, 13.715], [2.353, 8.473, 17.391], [2.657, 5.966, 17.156], [0.363, 6.69, 18.612], [-0.114, 9.122, 14.708], [4.759, 7.687, 15.96], [7.022, 7.142, 15.846], [7.75, 5.361, 14.94], [3.836, 7.46, 17.444]]}, "run_times": ["melt and quench of 2 cells with the learned potential PET-MAD, 64 runs (166 atoms): 2,166 to 7,622 s each on 4 vCPUs (AMD EPYC, Intel Xeon).", "r²SCAN relaxation, 128 runs (166 atoms): 136 to 1,329 s each on 16 vCPUs (AMD EPYC, Intel Xeon).", "HSE06 single point, 4 runs (166 atoms): 404 to 640 s each on 16 vCPUs (AMD EPYC, Intel Xeon)."]}